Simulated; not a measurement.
{"formula": "MgZnTe2", "space_group": "P-4m2", "property": "point defect", "of": {"defect": "interstitial H"}, "method": {"name": "HSE06 supercell at one k-point, with the atoms held where r²SCAN+rVV10 left them after a search in PBEsol, and corrected for its size", "program": "VASP 6.6.1, with our DFT code for the band gap and the permittivities, and pydefect 0.10.1 for the correction", "known_error": "Hydrogen's levels were 0.09 eV from measured ones on average in eight semiconductors."}, "notes": ["Charges from +1 to −1 were calculated, in a supercell of 48 atoms whose images lie 11.7 Å apart. There, at one mean-value k-point, away from Γ, VASP relaxed ten defect structures with PBEsol, and then, with r²SCAN+rVV10, the best at each charge that the defect held. A relaxation stops, often at its first step in the second functional, once it is predicted to gain under 4 meV more in the first or 8 meV in the second, and that gain is counted. One that runs out of steps may have up to 50 meV left. The size correction (after Kumagai and Oba) uses a static permittivity of 8.6 to 8.8 by axis.", "Only its likeliest places were calculated, so a lower one may have been missed. Only the nearest neighbours are listed, so longer bonds may be left out.", "The remaining notes are on the crystal's structure and ground state.", "The gap in r²SCAN+rVV10 is typically 20 to 30% too narrow, by our tests.", "With spin–orbit coupling a gap in r²SCAN+rVV10 is usually too narrow, so it needn't be nearer the real one than the gap without."], "caution": "Some of these results are doubtful; see the notes after them.", "structure": {"cell": {"a": 4.409, "c": 6.319}, "sites": [["Mg", "1a", 0, 0, 0], ["Zn", "1c", 0.5, 0.5, 0.5], ["Te", "2g", 0, 0.5, 0.2651]], "relaxed_in": "r²SCAN+rVV10", "starting_structure": "a calculated one, made by putting other elements into a structure from the Materials Project or the Crystallography Open Database and relaxing it with the learned potential PET-OMat"}, "values": {"host_band_gap_eV": 2.54, "stable_charges": [1, -1], "transition_levels": [{"charges": "+1/-1", "above_valence_band_eV": 1.23, "below_conduction_band_eV": 1.31}]}, "ground_state": {"method": "r²SCAN+rVV10", "program": "our DFT code", "energy_above_hull_meV_per_atom": 21, "magnetic_order": "none"}, "notes_on_the_results": {"notes": ["VASP then ran HSE06 on four of the defect's structures and on the perfect cell, with the atoms held. Those are the states that were stable in r²SCAN or might become so, and the hybrid hasn't tested any other charge. The valence-band top is the perfect cell's highest level, moved by r²SCAN's step from its k-point to the true top, and the gap of 2.5 eV is HSE06's by our DFT code. These values leave out spin–orbit coupling, which narrows the ground state's gap by 0.26 eV.", "As the Fermi level rises through the gap, the defect's charge goes from +1 to −1. (+1/−1) lies 1.23 eV above the valence-band top and 1.31 eV below the conduction-band bottom. It takes more than one electron at once (negative U), and there the charge 0 lies 0.56 eV higher.", "Counting from the valence-band top, the study from r²SCAN+rVV10's energies, in the same gap, has (+1/−1) at 1.14 eV.", "At a charge of +1, it has 1 Te at 1.71 Å and 1 Zn at 2.06 Å. At a charge of −1, it has 1 Zn at 1.68 Å and 2 Mg at 2.17 Å, and one Zn atom has moved 1.3 Å towards it.", "HSE06 often makes so wide a gap too narrow, by a few tenths of an eV or, in the widest, by over 2 eV, so levels may lie further from one edge or both than is given, and one just inside the true gap may be missed.", "The remaining notes are on the crystal's structure and ground state.", "Another structure of this formula, one from Alexandria in space group I-42d, lies 6 meV per atom below the crystal."]}, "run_times": {"this_property": ["Our DFT code, r²SCAN single point, 2 runs (4 atoms): 5 s (72 k-points) and 7 s (294 k-points) on 4 vCPUs (AMD EPYC).", "Our DFT code, r²SCAN single point with band energies, 2 runs (4 atoms, 72 k-points): 5 s (bands at 10 k-points) and 9 s (bands at 63 k-points) on 4 vCPUs (AMD EPYC).", "Our DFT code, HSE06 single point with band energies (4 atoms, 72 k-points, bands at 2 k-points): 29 s on 16 vCPUs (AMD EPYC).", "Our DFT code, r²SCAN single point with band energies (4 atoms, 245 k-points, bands at 4 k-points): 4 s on 4 vCPUs (Intel Xeon 6975P-C).", "Our DFT code, r²SCAN DFPT Γ-point phonons, permittivity and Born charges with their ground state (4 atoms, 108 k-points, 256-point k-mesh for the density and further k-points of its own for the field's response): 42 s on 4 vCPUs (Intel Xeon 6975P-C).", "pydefect, finite-size charge corrections, 19 runs: 2 to 3 s each on 4 vCPUs (AMD EPYC), summing to 51 s.", "Its runs, timed or not, include those on the perfect crystal, and the semilocal search for the defect's structures."]}}